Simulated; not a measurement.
{"formula": "Li2S", "space_group": "Fm-3m", "property": "relaxed structure and ground state", "method": {"name": "vdW-DF-cx", "program": "VASP 6.6.1", "in_general": "The crystal is relaxed with density functional theory in VASP, a plane-wave PAW code, using vdW-DF-cx, a nonlocal van der Waals functional, with spin. DFT starts from a learned potential's guess (PET-MAD or PET-OMat) where that lies near the starting structure, and from the starting structure too where the guess goes far. A few collinear magnetic orders are tried wherever a moment survives, and the relaxation keeps the starting symmetry unless such an order lowers it. All this is at 0 K, for perfectly ordered crystals, without zero-point energy, spin–orbit coupling or a Hubbard U. VASP gives the energies, forces and stresses, and our own optimiser moves the atoms and the cell, with the stress corrected for the finite cutoff."}, "structure": {"cell": {"a": 5.707}, "sites": [["Li", "8c", 0.25, 0.25, 0.25], ["S", "4a", 0, 0, 0]], "relaxed_in": "vdW-DF-cx", "starting_structure": "a measured one from the Crystallography Open Database", "before_relaxation": {"space_group": "Fm-3m", "cell": {"a": 5.723}, "sites": [["Li", "8c", 0.25, 0.25, 0.25], ["S", "4a", 0, 0, 0]]}}, "values": {"volume_Å3_per_atom": 15.49, "density_g_per_cm3": 1.64, "formation_energy_eV_per_atom": -1.382, "band_gap_eV": 3.35, "least_direct_gap_eV": 4.23, "magnetic_order": "none"}, "measured": ["Measured at an unlisted temperature: a = 5.723 Å (Solid State Ionics, Proc. Symp. A2 Int. Conf. Adv. Mater. 1991, 325, 1992; COD 1539542). The relaxed volume is 0.8% smaller."], "notes_on_the_results": {"notes": ["Relaxed Li₂S: space group Fm-3m, 3 atoms in the primitive cell, 15.49 Å³ per atom, 1.64 g/cm³", "Neighbours: Li has 4 S at 2.47 Å [LiS₄ tetrahedron]. S has 8 Li at 2.47 Å [SLi₈ cube]. The shortest Li–Li distance is 2.85 Å.", "Formation energy: −1.382 eV per atom, from bcc Li (space group Im-3m) and orthorhombic S₈ (space group Fddd).", "Magnetism: no moments survive from a start with parallel spins.", "Band gap (vdW-DF-cx): 3.35 eV, indirect, from Γ to X. The least direct gap is 4.23 eV, at Γ."]}, "run_times": {"this_calculation": ["VASP, vdW-DF-cx single point, 2 runs (3 atoms): 8 s (432 k-points) and 9 s (5×5×5 k-mesh, spin-polarised, light settings) on 16 vCPUs.", "The learned potential PET-OMat, finite-difference Hessian to precondition DFT's relaxation (3 atoms): 7 s on 4 vCPUs (Intel Xeon).", "VASP, vdW-DF-cx relaxation (3 atoms, 5×5×5 k-mesh, 3 steps): 20 s on 16 vCPUs (Intel Xeon).", "VASP, vdW-DF-cx single point with band energies (3 atoms, 6×6×6 k-mesh, bands at 56 k-points): 16 s on 16 vCPUs (AMD EPYC).", "Together these used 15 vCPU-minutes."]}}